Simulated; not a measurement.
{"formula": "La4Rh", "space_group": "I4_1/amd", "property": "a calculation that gave no result", "of": {"calculation": "magnetocrystalline anisotropy", "settings": {"functional": "r2SCAN", "self-consistent": false}}, "method": {"name": "magnetocrystalline anisotropy, for the crystal as relaxed in r²SCAN", "program": "dft"}, "caution": "The crystal's structure or ground state is in some doubt; see the notes after the results.", "structure": {"origin_choice": 2, "cell": {"a": 8.901, "c": 8.823}, "sites": [["La", "16h", 0, 0.046, 0.2096], ["Rh", "4a", 0, 0.75, 0.125]], "relaxed_in": "r²SCAN", "starting_structure": "a calculated one, made by putting other elements into a structure from the Materials Project or the Crystallography Open Database and relaxing it with the learned potential PET-OMat"}, "ground_state": {"method": "r²SCAN", "program": "dft", "energy_above_hull_meV_per_atom": 0, "magnetic_order": "ferromagnetic", "kind_of_order_is_decided_in_this_method": false}, "notes_on_the_results": {"notes": ["The anisotropy is not settled, since the spins' response to spin–orbit coupling could not be solved.", "The remaining notes are on the crystal's structure and ground state.", "The magnetic order is undecided, since a rougher run with opposed spins, which are slight within the atomic spheres, ended near or below parallel spins and wasn't followed up. DFT often gives a metal weak moments that the real one lacks, so this one's may not be real."]}, "run_times": {"this_calculation": ["r²SCAN single point with force-theorem magnetic anisotropy, stopped by an error (10 atoms, 5×5×5 k-mesh, spin-polarised): 39 s on 16 vCPUs (AMD EPYC)."]}}